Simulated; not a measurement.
{"formula": "Cu2Au5Al", "space_group": "Pbam", "property": "Bader charges", "method": {"name": "r²SCAN, with Bader's analysis of the density", "program": "our DFT code", "known_error": "In our tests on over 100 crystals, our DFT code's and VASP's mean charges of an element differed by 0.01 e in the median, and by about 0.3 e at most, in perchlorates, where our DFT code's match a calculation with all the electrons."}, "notes": ["Sites are numbered by element in the order of the structure's list, and are given only where an element's atoms differ by 0.05 e or more.", "A Bader charge is not an oxidation state: in a salt it's usually smaller, and in an alloy it also counts how the atoms share the space.", "Our own script averages the atoms' charges, and gives any maximum of the density on a bond between two like atoms of a non-metal or metalloid to those atoms.", "Electrons between the atoms, as in an electride, count as an atom's unless the density has a maximum there.", "The values leave out spin–orbit coupling."], "values": {"mean_charges_e": {"Cu": 0.37, "Au": -0.55, "Al": 2.0}, "charges_of_unlike_sites_e": {"Au1": -0.53, "Au2": -0.66, "Au3": -0.45}, "mean_basin_volumes_Å3": {"Cu": 11.3, "Au": 19.3, "Al": 6.0}}, "structure": {"cell": {"a": 5.548, "b": 10.971, "c": 4.113}, "sites": [["Cu", "4g", 0.1981, 0.1325, 0], ["Au", "2b", 0, 0, 0.5], ["Au", "4g", 0.2054, 0.3897, 0], ["Au", "4h", 0.0603, 0.7356, 0.5], ["Al", "2d", 0, 0.5, 0.5]], "relaxed_in": "r²SCAN", "starting_structure": "a calculated one from the Alexandria database"}, "ground_state": {"method": "r²SCAN", "program": "our DFT code", "energy_above_hull_meV_per_atom": 11, "magnetic_order": "none"}, "run_times": {"this_property": ["Our DFT code, r²SCAN single point with Bader charges (16 atoms, 378 k-points): 14 s on 16 vCPUs (AMD EPYC)."]}}